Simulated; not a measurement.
{"formula": "La2MgH8", "space_group": "Immm", "property": "relaxed structure and formation energy", "method": {"name": "r²SCAN", "program": "dft", "known_error": "On compounds other than oxides and halides in our tests, it missed measured formation enthalpies by 0.06 eV per atom and volumes by 1.6% on average. Its competing phases and elements may have used any of our builds. Put on one zero, their energies agreed within 0.13 meV per atom in nine of ten, but about one magnetic run in fifty ended in another state."}, "notes": ["A learned potential took the relaxation's first steps, and DFT finished it. No distortion of lower symmetry was looked for, except any that an order of spins or orbitals brings, so the crystal may be unstable against one.", "The hull is built from a list of measured and predicted phases of these elements, in the same method. Most of those were relaxed by a learned potential and then loosely by DFT, which in a few left the potential's cell as it was.", "The formation energy leaves out zero-point energy, which matters with so much hydrogen.", "A label such as H1 counts that element's sites, in the structure's order.", "The formation energy is relative to double hcp La, hcp Mg and H₂ molecules.", "Our list of phases has no other structure of this formula, so none was compared.", "The gap in r²SCAN is typically 20 to 30% too narrow, by our tests."], "values": {"formation_energy_eV_per_atom": -0.55, "energy_above_hull_meV_per_atom": 19, "cohesive_energy_eV_per_atom": 3.12, "band_gap_eV": 1.85, "gap_is_direct": false, "least_direct_gap_eV": 2.64, "density_g_per_cm3": 4.4, "volume_Å3_per_atom": 10.65, "magnetic_order": "none", "dimensions_of_bonding": 3, "is_polar": false, "nearest_neighbours_Å": {"Mg–H": 1.98, "H–H": 2.27, "La–H": 2.36}, "neighbours": {"La": "12 H at 2.36 to 2.61 Å [LaH₁₂ anticuboctahedron]", "Mg": "8 H (4 at 1.98 and 4 at 2.36 Å) [distorted MgH₈ cube]", "H1": "2 La at 2.36 Å and 2 Mg at 2.36 Å", "H2": "2 H at 2.27 Å and 4 La (2 at 2.46 and 2 at 2.55 Å)", "H3": "1 Mg at 1.98 Å and 3 La (2 at 2.41 and 1 at 2.61 Å)"}, "shortest_distances_of_other_pairs_Å": {"La–La": 3.71, "La–Mg": 3.78}, "lowest_mixture_of_other_formulas": [{"formula": "LaH3", "space_group": "P6_3cm", "share_of_atoms": 0.545, "formation_energy_eV_per_atom": -0.683, "structure_is_by_analogy": true}, {"formula": "LaMg2H7", "space_group": "P4_12_12", "share_of_atoms": 0.455, "formation_energy_eV_per_atom": -0.433, "structure_is_from": "the Materials Project"}], "energy_above_that_mixture_meV_per_atom": 19}, "structure": {"cell": {"a": 4.007, "b": 5.032, "c": 11.618}, "sites": [["La", "4i", 0, 0, 0.3294], ["Mg", "2a", 0, 0, 0], ["H", "4h", 0, 0.2534, 0.5], ["H", "4j", 0.5, 0, 0.2059], ["H", "8l", 0, 0.2483, 0.1324]], "relaxed_in": "r²SCAN", "before_relaxation": {"source": "a calculated one from the Alexandria database", "space_group": "Immm", "cell": {"a": 3.987, "b": 5.015, "c": 11.5}, "sites": [["La", "4i", 0, 0, 0.3284], ["Mg", "2a", 0, 0, 0], ["H", "4h", 0, 0.2546, 0.5], ["H", "4j", 0.5, 0, 0.2032], ["H", "8l", 0, 0.2489, 0.1345]]}}, "notes_on_the_results": {"notes": ["Through its 12 H, La shares faces with 6 La, edges with 1 La and 5 Mg, and corners with 2 La. Through its 8 H, Mg shares edges with 10 La and 2 Mg.", "The relaxed crystal is itself among the listed phases, one from Alexandria.", "No moments survive from a start with parallel spins.", "The band gap is indirect, from Γ to a point near k = (0.34, 0, 1). The least direct gap lies at Γ. Here k is in the reciprocal axes of the conventional cell."]}, "run_times": {"relaxation_and_ground_state": ["The learned potential PET-MAD, first guess at the structure, which DFT may not use (11 atoms): 13 s on 4 vCPUs (Intel Xeon).", "r²SCAN single point, 2 runs (11 atoms): 3 s (72 k-points, spin-polarised) and 5 s (320 k-points) on 4 vCPUs (AMD EPYC 9R45).", "r²SCAN relaxation (11 atoms, 72 k-points, 6 steps): 7 s on 4 vCPUs (Intel Xeon 6975P-C).", "r²SCAN single point with band energies, 2 runs (11 atoms, 72 k-points): 4 s (bands at 11 k-points) and 5 s (bands at 109 k-points) on 4 vCPUs.", "Together these used 2.5 vCPU-minutes."]}}